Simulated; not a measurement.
{"formula": "CaY5", "space_group": "P4/mmm", "property": "relaxed structure and formation energy", "method": {"name": "r²SCAN", "program": "dft", "known_error": "On alloys and other crystals with few anions or none in our tests, it missed measured formation enthalpies by 0.05 eV per atom and volumes by 1.5% on average. Its competing phases and elements may have used any of our builds. Put on one zero, their energies agreed within 0.13 meV per atom in nine of ten, but about one magnetic run in fifty ended in another state."}, "notes": ["A learned potential took the relaxation's first steps, and DFT finished it. No distortion of lower symmetry was looked for, except any that an order of spins or orbitals brings, so the crystal may be unstable against one.", "The hull is built from a list of measured and predicted phases of these elements, in the same method. Most of those were relaxed by a learned potential and then loosely by DFT, which in a few left the potential's cell as it was.", "In our tests the cohesive energies of 22 transition metals missed by 0.4 eV per atom on average, and a compound carries its elements' errors in proportion.", "The states at the Fermi level are averaged over about 0.1 eV.", "A label such as Y1 counts that element's sites, in the structure's order.", "The formation energy is relative to fcc Ca and hcp Y (ferromagnetic in r²SCAN, unlike the real metal; the moments lower that metal by about 40 meV per Y atom).", "r²SCAN can give a metal moments that are too large, or that the real one lacks, and can choose the wrong order."], "caution": "Some of these results are doubtful; see the notes after them.", "values": {"formation_energy_eV_per_atom": 0.058, "energy_above_hull_meV_per_atom": 58, "cohesive_energy_eV_per_atom": 3.72, "band_gap_eV": 0.0, "states_at_fermi_level_per_eV_per_atom": 0.51, "unenhanced_sommerfeld_coefficient_mJ_per_K2_per_mol_of_atoms": 1.19, "density_g_per_cm3": 3.84, "volume_Å3_per_atom": 34.95, "magnetic_order": "antiferromagnetic", "kind_of_order_is_decided_in_this_method": true, "net_moment_μB_per_formula_unit": 0.0, "dimensions_of_bonding": 3, "is_polar": false, "nearest_neighbours_Å": {"Y–Y": 3.52, "Ca–Ca": 3.72}, "neighbours": {"Ca": "4 Ca at 3.72 Å and 8 Y at 3.89 Å [cuboctahedron]", "Y1": "12 Y (8 at 3.54 and 4 at 3.72 Å) [cuboctahedron]", "Y2": "12 Y (4 at 3.52, 4 at 3.54 and 4 at 3.72 Å) [cuboctahedron]", "Y3": "8 Y (4 at 3.52 and 4 at 3.72 Å) and 4 Ca at 3.89 Å [cuboctahedron]"}, "lowest_mixture_of_other_formulas": [{"formula": "Y", "share_of_atoms": 0.833}, {"formula": "Ca", "share_of_atoms": 0.167}], "energy_above_that_mixture_meV_per_atom": 58}, "structure": {"cell": {"a": 3.717, "c": 15.181}, "sites": [["Ca", "1a", 0, 0, 0], ["Y", "1d", 0.5, 0.5, 0.5], ["Y", "2g", 0, 0, 0.3434], ["Y", "2h", 0.5, 0.5, 0.1889]], "relaxed_in": "r²SCAN", "before_relaxation": {"source": "a calculated one from the Alexandria database", "space_group": "P4/mmm", "cell": {"a": 3.611, "c": 15.512}, "sites": [["Ca", "1a", 0, 0, 0], ["Y", "1d", 0.5, 0.5, 0.5], ["Y", "2g", 0, 0, 0.3369], ["Y", "2h", 0.5, 0.5, 0.1809]]}}, "notes_on_the_results": {"notes": ["Another structure of this formula, one from Alexandria in space group Cm, lies 18 meV per atom below the crystal. That structure has a formation energy of 0.040 eV per atom and 34.6 Å³ per atom, and is listed with 6 atoms in its primitive cell. On its own mesh of k-points, that structure's gap is zero in r²SCAN."]}, "run_times": {"relaxation_and_ground_state": ["The learned potential PET-MAD, first guess at the structure, which DFT may not use (6 atoms): 12 s on 4 vCPUs (AMD EPYC).", "r²SCAN single point, 5 runs (spin-polarised): from 26 s (6 atoms, 50 k-points) to 3.1 min (12 atoms, 128 k-points, light settings) on 4 vCPUs (Intel Xeon), summing to 10 min.", "r²SCAN single point, 2 runs (12 atoms, 128 k-points, spin-polarised, light settings): 82 s to 3.6 min each on 16 vCPUs.", "r²SCAN relaxation, 4 runs (6 atoms, spin-polarised): from 15 s (196 k-points, 5 steps) to 23 s (400 k-points, 4 steps) on 16 vCPUs (Intel Xeon), summing to 72 s.", "r²SCAN single point, 7 runs: from 12 s (6 atoms, 256 k-points, light settings) to 80 s (6 atoms, 484 k-points, spin-polarised) on 4 vCPUs (Intel Xeon), summing to 5.5 min.", "r²SCAN single point, 2 runs (12 atoms, 128 k-points, spin-polarised, light settings): 28 to 34 s each on 16 vCPUs (Intel Xeon).", "r²SCAN single point with band energies (6 atoms, 484 k-points, bands at 123 k-points, spin-polarised): 41 s on 16 vCPUs (Intel Xeon).", "Together these used 3.2 vCPU-hours."]}}